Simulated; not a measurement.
{"formula": "Rb3AgNp2O9", "space_group": "P-3m1", "property": "orbital make-up of the electronic states", "method": {"name": "r²SCAN, with Löwdin's projections of the states", "program": "our DFT code", "known_error": "In our tests on 61 crystals, our DFT code and VASP agreed within 0.05 eV on a centre and 1 point on a share nine times in ten, but another choice of orbitals often changes a share by 10 to 60% of itself, and typically moves a centre by 0.1 eV, or by 0.3 for an early metal's d and 0.7 for a metal's p."}, "notes": ["Our DFT code projects the states on free atoms' orbitals, made orthogonal by Löwdin's method, and our own script averages over energy, so counts and shares are approximate.", "A shell's centre is the mean energy of the middle 80% of its filled states, over all its element's atoms, and its marks are the means around their 10% and 90% points. Its count includes its share of the bonds, so a formally empty shell has one too.", "What a shell has below the lowest energy that is counted, as in the 2s bands of N, O and F, is left out, so its count can be short.", "Energies are from the valence-band top, and states are counted down to −12 eV, or −17 for Rb 4p. A shell may have gaps between its marks, so its centre is a mean and needn't be a level. Weight in a distant band can pull a mark far out, and the centre too.", "In reality the 5f states of Np are much changed by spin–orbit coupling and by correlation, which are left out, so their figures are only a rough guide.", "The shares of the highest filled and the lowest empty state are means over any states that are degenerate with them. Those within 0.3 eV can differ, since a flatter band nearby can outweigh that state.", "The rest of the states lies in shells that aren't named, such as most elements' outer s, or in no orbital, as between the atoms. Most metals' empty p shells aren't projected on, so their neighbours' counts and shares take in part of that weight.", "The d shell of Np is wide enough to take in part of the neighbours' states, so its weight in the filled states can be too high.", "These states are calculated without spin–orbit coupling, which would split Rb 4p.", "The remaining notes are on the crystal's structure and ground state.", "The ground state's two gaps alone don't show whether spin–orbit coupling has inverted the bands.", "Where empty 5f levels set the gap, that in r²SCAN can be far narrower than a hybrid functional's, and we haven't tested it against measurement.", "With spin–orbit coupling a gap in r²SCAN is usually too narrow, unless the bands are inverted, so it needn't be nearer the real one than the gap without."], "values": {"filled_shells": {"Rb 4p": {"electrons_per_atom": 5.9, "centre_eV": -9.39, "lower_mark_eV": -9.6, "upper_mark_eV": -9.0}, "Ag 4d": {"electrons_per_atom": 9.8, "centre_eV": -1.68, "lower_mark_eV": -3.4, "upper_mark_eV": -0.2}, "Np 6d": {"electrons_per_atom": 1.8, "centre_eV": -3.85, "lower_mark_eV": -6.0, "upper_mark_eV": -2.7}, "Np 5f": {"electrons_per_atom": 3.5, "centre_eV": -2.7, "lower_mark_eV": -3.7, "upper_mark_eV": -0.8}, "O 2p": {"electrons_per_atom": 4.6, "centre_eV": -2.7, "lower_mark_eV": -4.3, "upper_mark_eV": -0.9}}, "shares_within_0.3_eV_of_the_valence_band_top_percent": {"Ag 4d": 40, "O 2p": 39, "Np 5f": 15, "Np 6d": 1, "the rest": 6}, "shares_within_0.3_eV_of_the_conduction_band_bottom_percent": {"Np 5f": 100}, "shares_of_the_highest_filled_state_percent": {"O 2p": 46, "Ag 4d": 33, "Np 5f": 14, "the rest": 6}, "shares_of_the_lowest_empty_state_percent": {"Np 5f": 100}}, "structure": {"cell": {"a": 6.1, "c": 7.552}, "sites": [["Rb", "1a", 0, 0, 0], ["Rb", "2d", "1/3", "2/3", 0.3511], ["Ag", "1b", 0, 0, 0.5], ["Np", "2d", "1/3", "2/3", 0.84], ["O", "3e", 0.5, 0, 0], ["O", "6i", 0.183, 0.817, 0.6941]], "relaxed_in": "r²SCAN", "starting_structure": "a calculated one from the Alexandria database"}, "ground_state": {"method": "r²SCAN", "program": "our DFT code", "energy_above_hull_meV_per_atom": 77, "magnetic_order": "none"}, "notes_on_the_results": {"notes": ["The highest energy at which Rb 4p holds most of the states is −9.16 eV, and the next band begins 4.15 eV above that."]}, "run_times": {"this_property": ["Our DFT code, r²SCAN single point with density of states (15 atoms, 144 k-points, 968-point k-mesh for the density of states): 24 s on 16 vCPUs (Intel Xeon)."]}}